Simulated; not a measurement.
{"formula": "HfZn2", "space_group": "P6_3/mmc", "property": "a calculation that gave no result", "of": {"calculation": "magnetocrystalline anisotropy", "settings": {"functional": "r2SCAN", "self-consistent": false}}, "method": {"name": "magnetocrystalline anisotropy, for the crystal as relaxed in r²SCAN", "program": "dft"}, "notes": ["The remaining notes are on the crystal's structure and ground state.", "r²SCAN can give a metal moments that are too large, or that the real one lacks, and can choose the wrong order."], "structure": {"cell": {"a": 5.163, "c": 16.761}, "sites": [["Hf", "4e", 0, 0, 0.0921], ["Hf", "4f", "1/3", "2/3", 0.1562], ["Zn", "4f", "1/3", "2/3", 0.627], ["Zn", "6g", 0.5, 0, 0], ["Zn", "6h", 0.8384, 0.6768, 0.25]], "relaxed_in": "r²SCAN", "starting_structure": "a calculated one from the Materials Project"}, "ground_state": {"method": "r²SCAN", "program": "dft", "energy_above_hull_meV_per_atom": 0, "magnetic_order": "ferromagnetic"}, "notes_on_the_results": {"notes": ["The anisotropy is not settled, since the spins' response to spin–orbit coupling could not be solved."]}, "run_times": {"this_calculation": ["r²SCAN single point with force-theorem magnetic anisotropy, stopped by an error (24 atoms, 147 k-points, spin-polarised): 2.1 min on 16 vCPUs (AMD EPYC)."]}}